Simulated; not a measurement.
{"material": "amorphous Hf₅₉Si₂₆Sc₁₅ oxynitride with 43% N", "family": "amorphous high-κ oxides", "design": {"base": "Hf", "second": "Sc", "second_percent": 15, "third": "Si", "third_percent": 26, "fourth": null, "fourth_percent": 0, "nitrogen": 43}, "nominal_atomic_percent": {"Hf": 22.83, "N": 26.36, "O": 34.94, "Sc": 5.8, "Si": 10.06}, "method": "One cell of this glass, which learned potentials quenched from the melt and DFT then relaxed. One cell's values scatter about the glass's. Springs kept the hot anions from pairing. So fast a quench leaves more disorder than a real glass has, and the composition may really crystallise or unmix. VASP then calculated the cells in r²SCAN+rVV10 at one k-point, without spin. A cell counts as relaxed if no force is over 0.15 eV/Å. A learned potential proposes how the ions follow a strain or a field, and directions in which it slides are pinned. That can leave one cell's modulus a fifth too high. The moduli are Voigt's averages, an upper bound. Neighbours are counted within 1.32 times the cation's usual distance to its three nearest anions, and their means are over the cations. The mean bond length averages each kind of bond's median. The formation energy is from the elements' crystals and molecules, whose runs had their own cutoff and k-meshes, with no correction. The electrons' responses are plain r²SCAN's. The spectrum is of independent electrons on a finer mesh, with the empty bands raised by HSE06's shift. Tauc's line is fitted where α is 30,000 to 200,000 per cm, and no gap is given where it ends well below the cells' lowest transitions. The index is at 633 nm, from ε∞ in a finite field, with that spectrum's dispersion.", "check_against_measurements": {"summary": "Against measurements on dense films and bulk glasses of oxides and oxynitrides, this method's mean error, and its root-mean-square error in a change, were: density 1% low and 5% (45 cases); Young's modulus 18% low and 21% (29 cases); index 1% high and 3% (34 cases); dielectric constant κ 3% low and 37% (76 cases); Tauc gap 13% low and 23% (31 cases, and 1 with no value). Over amorphous materials of all sorts, they were 1% high and 2% for 50 bond lengths, and 1% high and 13% for 53 coordination numbers. No formation energy or thermal conductivity was compared.", "properties": {"density": {"bar": "met", "least_change_taken_as_resolved": "12%"}, "Young's modulus": {"bar": "missed, with an error in a change of 21% (23% among films), against a bar of 11% and 64% for predicting no change", "least_change_taken_as_resolved": "26%"}, "refractive index": {"bar": "missed, with an error in a change of 4.1% among films, against a bar of 3.5% and 19% for predicting no change", "least_change_taken_as_resolved": "7%"}, "dielectric constant κ": {"bar": "missed, with an error in a change of 37% (45% among films), against a bar of 15% and 90% for predicting no change", "least_change_taken_as_resolved": "57%"}, "Tauc gap": {"bar": "missed, with an error in a change of 23%, against a bar of 9% and 39% for predicting no change", "least_change_taken_as_resolved": "26%"}, "mean bond length": {"bar": "missed, with an error in a change of 2.7% among films, against a bar of 2% and 22% for predicting no change", "least_change_taken_as_resolved": "4%"}, "mean coordination number": {"bar": "missed, with an error in a change of 13% (15% among films), against a bar of 10% and 69% for predicting no change", "least_change_taken_as_resolved": "17%"}}}, "atoms_in_the_cell": {"Hf": 24, "N": 27, "O": 35, "Sc": 5, "Si": 10}, "density_g_per_cm3": 7.662, "youngs_modulus_gpa": 146.331, "mean_coordination": 5.385, "mean_bond_length_angstrom": 2.039, "formation_energy_ev_per_atom": -2.633, "static_dielectric_constant": 20.253, "refractive_index": 2.273, "tauc_gap_ev": 3.719, "bulk_modulus_gpa": 123.153, "shear_modulus_gpa": 56.196, "electronic_dielectric_constant": 4.92, "hse06_gap_between_levels_at_gamma_ev": 3.771, "failures": [], "structure_from_the_learned_potential": {"cubic_cell_side_angstrom": 10.773, "positions_angstrom": {"Hf": [[9.09, 3.034, 1.691], [0.859, 2.481, 3.396], [5.908, 2.531, 1.033], [6.194, 3.168, 7.595], [3.803, 1.422, 9.468], [7.004, 7.237, 9.946], [4.718, 9.297, 7.714], [4.868, 4.894, 9.911], [1.504, 6.022, 8.186], [4.304, 5.637, 5.831], [3.099, 7.618, 10.416], [9.426, 5.958, 3.892], [3.974, 4.081, 3.082], [7.977, 0.004, 6.675], [3.8, 0.299, 2.485], [9.818, 8.574, 9.282], [8.757, 1.166, 9.532], [3.468, 7.839, 2.645], [0.811, 10.18, 0.767], [8.573, 9.3, 1.331], [0.816, 5.1, 1.168], [5.463, 1.137, 4.907], [2.805, 2.281, 6.259], [9.651, 3.592, 6.229]], "N": [[0.29, 3.082, 0.983], [10.538, 5.101, 7.389], [1.8, 1.072, 2.051], [4.873, 0.773, 0.724], [9.675, 1.781, 3.163], [7.879, 2.211, 0.266], [4.773, 2.125, 3.053], [3.777, 9.186, 0.896], [5.111, 10.003, 3.715], [3.385, 3.835, 5.145], [5.749, 5.115, 3.957], [6.033, 7.409, 5.181], [5.294, 2.874, 9.498], [9.655, 10.377, 10.755], [6.075, 10.105, 6.266], [3.826, 8.793, 5.838], [0.264, 7.75, 7.733], [2.456, 5.984, 6.494], [0.929, 1.889, 5.414], [9.705, 10.351, 5.096], [2.338, 9.391, 3.431], [0.293, 0.275, 7.783], [1.956, 4.192, 2.735], [10.121, 2.594, 8.961], [8.608, 6.862, 8.439], [5.399, 5.107, 7.509], [1.457, 0.934, 10.177]], "O": [[3.201, 0.001, 7.934], [2.924, 5.61, 9.666], [1.092, 8.752, 10.135], [2.221, 6.836, 1.344], [8.047, 10.368, 2.835], [3.007, 2.818, 0.101], [10.456, 9.134, 2.191], [0.202, 5.53, 10.052], [5.399, 7.392, 2.462], [3.369, 6.25, 3.869], [7.852, 6.911, 3.129], [6.346, 2.998, 5.402], [8.814, 7.689, 0.103], [8.06, 4.133, 7.446], [10.703, 4.323, 4.581], [7.241, 3.285, 2.679], [9.754, 5.111, 2.029], [0.361, 6.969, 4.053], [8.957, 6.791, 5.818], [6.633, 9.159, 0.407], [6.985, 5.277, 10.061], [3.331, 0.678, 4.99], [4.934, 4.332, 1.146], [3.123, 8.115, 8.485], [8.304, 4.422, 4.752], [5.138, 10.338, 9.407], [9.357, 1.641, 6.387], [4.751, 1.864, 6.87], [5.004, 6.95, 10.427], [1.366, 9.864, 5.768], [8.549, 9.82, 8.355], [6.147, 7.873, 8.189], [2.124, 2.487, 8.19], [7.493, 0.953, 4.781], [7.375, 1.393, 8.026]], "Sc": [[7.032, 6.486, 6.962], [1.662, 9.448, 7.797], [1.67, 5.408, 4.674], [9.326, 4.633, 9.158], [0.337, 8.979, 4.087]], "Si": [[6.287, 6.724, 3.618], [5.196, 9.952, 0.232], [5.398, 9.018, 5.081], [9.802, 6.678, 7.215], [8.809, 0.522, 3.908], [2.835, 9.85, 4.997], [1.662, 2.116, 0.654], [0.751, 1.63, 8.739], [10.76, 0.621, 6.098], [6.873, 3.891, 4.162]]}}, "structure_relaxed_by_dft": {"cubic_cell_side_angstrom": 10.747, "positions_angstrom": {"Hf": [[9.088, 3.03, 1.675], [0.864, 2.527, 3.45], [5.937, 2.527, 0.991], [6.209, 3.129, 7.584], [3.821, 1.401, 9.459], [7.007, 7.222, 9.921], [4.689, 9.221, 7.725], [4.86, 4.889, 9.861], [1.547, 6.035, 8.16], [4.335, 5.596, 5.799], [3.068, 7.59, 10.414], [9.403, 5.907, 3.898], [3.986, 4.099, 3.002], [7.919, 10.703, 6.669], [3.779, 0.357, 2.443], [9.846, 8.554, 9.281], [8.774, 1.139, 9.477], [3.493, 7.871, 2.667], [0.845, 10.135, 0.821], [8.548, 9.281, 1.333], [0.816, 5.135, 1.161], [5.412, 1.159, 4.917], [2.781, 2.313, 6.266], [9.707, 3.528, 6.249]], "N": [[0.304, 3.109, 0.976], [10.539, 5.103, 7.36], [1.787, 1.094, 2.071], [4.895, 0.769, 0.698], [9.666, 1.811, 3.195], [7.901, 2.2, 0.232], [4.792, 2.128, 3.025], [3.756, 9.177, 0.885], [4.982, 9.924, 3.697], [3.371, 3.798, 5.087], [5.766, 5.092, 3.937], [5.939, 7.375, 5.182], [5.307, 2.855, 9.489], [9.664, 10.336, 10.732], [6.004, 10.071, 6.244], [3.701, 8.832, 5.855], [0.28, 7.753, 7.667], [2.489, 5.923, 6.469], [0.848, 1.954, 5.491], [9.637, 10.316, 5.068], [2.252, 9.403, 3.383], [0.305, 0.239, 7.788], [1.955, 4.23, 2.724], [10.119, 2.608, 8.875], [8.608, 6.843, 8.416], [5.388, 5.072, 7.521], [1.443, 0.926, 10.182]], "O": [[3.192, 10.72, 7.965], [2.897, 5.572, 9.693], [1.111, 8.697, 10.16], [2.227, 6.834, 1.383], [7.995, 10.455, 2.763], [3.037, 2.797, 0.142], [10.401, 9.099, 2.196], [0.188, 5.584, 10.025], [5.407, 7.366, 2.431], [3.401, 6.25, 3.861], [7.844, 6.912, 3.168], [6.295, 2.998, 5.392], [8.804, 7.674, 0.105], [8.055, 4.107, 7.416], [10.716, 4.306, 4.581], [7.246, 3.26, 2.658], [9.725, 5.099, 2.023], [0.353, 6.94, 4.038], [8.934, 6.77, 5.799], [6.628, 9.124, 0.402], [7.001, 5.256, 10.019], [3.265, 0.751, 4.936], [4.975, 4.337, 1.127], [3.068, 8.016, 8.45], [8.316, 4.354, 4.76], [5.143, 10.273, 9.377], [9.285, 1.576, 6.409], [4.717, 1.85, 6.869], [4.993, 6.948, 10.355], [1.303, 9.96, 5.699], [8.547, 9.779, 8.34], [6.143, 7.825, 8.144], [2.147, 2.471, 8.212], [7.424, 0.945, 4.784], [7.336, 1.359, 8.017]], "Sc": [[7.044, 6.414, 6.965], [1.688, 9.396, 7.661], [1.692, 5.425, 4.638], [9.306, 4.643, 9.137], [0.289, 8.941, 4.074]], "Si": [[6.272, 6.712, 3.613], [5.192, 9.913, 0.233], [5.299, 8.985, 5.086], [9.797, 6.666, 7.19], [8.757, 0.556, 3.905], [2.788, 9.894, 4.921], [1.661, 2.12, 0.664], [0.768, 1.612, 8.729], [10.709, 0.589, 6.099], [6.881, 3.862, 4.147]]}}, "run_times": ["melt and quench on the learned potential PET-MAD-S 1.6 (with VASP's single points, to correct its pressure), 6 runs (98 to 101 atoms): 7,157 to 10,677 s each on 4 vCPUs (AMD EPYC).", "r²SCAN+rVV10 relaxation in VASP, 6 runs (98 to 101 atoms): 538 to 3,297 s each on 16 vCPUs (AMD EPYC, Intel Xeon).", "r²SCAN response to a field in VASP, 4 runs (98 to 101 atoms): 1,548 to 2,586 s each on 16 vCPUs (AMD EPYC).", "r²SCAN+rVV10 force constants in VASP, 4 runs (98 to 101 atoms): 550 to 1,230 s each on 16 vCPUs (AMD EPYC, Intel Xeon).", "r²SCAN+rVV10 elastic constants in VASP, 6 runs (98 to 101 atoms): 899 to 1,800 s each on 16 vCPUs (AMD EPYC, Intel Xeon).", "HSE06 levels in VASP, 4 runs (98 to 101 atoms): 154 to 273 s each on 16 vCPUs (AMD EPYC, Intel Xeon).", "r²SCAN optical spectrum in VASP, 4 runs (98 to 101 atoms): 875 to 1,099 s each on 16 vCPUs (AMD EPYC)."]}